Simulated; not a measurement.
{"title": "SiCl₃CH₃(g) → SiCl₂CH₃* + Cl*, at two neighbouring top atoms (bare C and bare C) on otherwise H-covered 4H-SiC(000-1)", "sort": "dissociative adsorption", "process": "epitaxy on 4H-SiC from the vapour, or its doping, pretreatment or contamination", "equation": "SiCl₃CH₃(g) → SiCl₂CH₃* + Cl*", "surface": "H-covered 4H-SiC(000-1): the face that ends in C. Each dangling bond bears H, except at the reacting site. The site is two neighbouring top atoms (C and C), which are bare. What it costs to uncover a site isn't counted. In the equation, * marks a group on the surface.", "molecules": ["methyltrichlorosilane"], "series": [{"series": "dissociative adsorption, as the reaction changes (crystal: 4H-SiC; face: (000-1); cover of the other sites: H; at two neighbouring top atoms (bare C and bare C))", "what_changes": "the reaction", "here": "SiCl₃CH₃(g) → SiCl₂CH₃* + Cl*"}, {"series": "dissociative adsorption, as the face changes (reaction: SiCl₃CH₃(g) → SiCl₂CH₃* + Cl*; crystal: 4H-SiC; cover of the other sites: H)", "what_changes": "the face", "here": "(000-1), at two neighbouring top atoms (bare C and bare C)"}], "method": {"slab": "The slab has 8 atomic layers, and was built at the bulk's r²SCAN+rVV10 lattice constants. Its lowest two layers are held, as is the underside's ending of H. The top's reconstruction and cover were chosen, and weren't tested against others. For this record DFT relaxed all but the 36 held atoms of the slab's 118 (Si₄₈C₄₈H₂₂), in a periodic cell of 10.65 by 10.65 Å at 120° (0.98 nm²) that is 27.5 Å high.", "dft": "Plane-wave PAW DFT in our DFT code, with a cutoff of 510 eV (around which the plane waves fade out), a 2×2 mesh of k-points shifted from Γ by 0.5 and 0.5 of a step, Gaussian smearing of 0.02 eV and a dipole correction. Each gas is one molecule in a box, at the same cutoff. Structures were converged on r²SCAN+rVV10's own forces, to 0.03 eV/Å unless a doubt says otherwise, by our optimiser, in which a learned potential only chooses the next point. Each energy is then a single point with a search for lower electronic states, magnetic ones included. The values in HSE06-D3(BJ), rev-vdW-DF2 and RPBE are such single points on r²SCAN+rVV10's structures, and not those methods' own minima or saddles. RPBE has no dispersion term, so can put a state that dispersion binds, as it does a large adsorbed molecule, far too high.", "search": "Paths were searched with the potential PET-MAD (PET-MAD-S 1.6, learned from r²SCAN without spin), with D3(BJ) added. From 2 choices of reacting atoms it relaxed 98 poses with the bonds half made, tried to climb from 4 of them to saddles, and drove the bonds from 10 other starts, and found 10 paths, repeats included. 2 of the lowest paths were then tried in DFT. The record gives one that runs downhill from the gas if there is one, and otherwise the lowest, preferring those without side reactions. Each saddle has a negative curvature in DFT, and was followed down on both sides. A lower path, or another reaction altogether, may exist. Any barrier between the gas and the path's start wasn't searched for in DFT.", "zero_point_terms": "They are harmonic, from the vibrations of 15 atoms at and around the reacting bonds, with all the others held. Each is for r²SCAN+rVV10's own states, and needn't suit a method whose value is between others."}, "known_errors": ["This sort of step missed our check against measurements. Against 3 measured activation energies of hydrides' and HCl's sticking on Si(001) and Ge(001), with zero-point terms added and the lowest of our mechanisms for each, r²SCAN+rVV10 was off by 0.33 eV on average (98% of their mean size), and too low in each. On the same structures the error was 0.26 eV (77%) in HSE06-D3(BJ), 0.21 eV (62%) in rev-vdW-DF2, 0.19 eV (57%) in RPBE. An apparent activation energy of sticking is only a rough measure of the saddle's energy from the gas.", "In 94 random steps of this kind, a second search with two to four times the tries found a path more than 0.1 eV lower, or one with no barrier, in 6, where barriers averaged 1.0 eV. Six slower ones hadn't ended, and neither search can find a mechanism that wasn't among its routes.", "On our structures, mostly of non-metals, VASP's single points repeated 133 of r²SCAN+rVV10's barriers to 0.008 eV on average (1% of their mean size), and 159 reaction energies to 0.012 eV (1%). A finer k-mesh moved such values by under 0.01 eV on average (under 1%), and by 0.17 eV at most.", "Energies are electronic ones, extrapolated to no smearing, with no zero-point, thermal or entropy terms and no spin–orbit coupling. They hold for this slab and coverage, and the slab's size wasn't varied for this case."], "doubts": ["Some of these results are doubtful; see the notes after them."], "reacting_bonds": {"site_and_mechanism": "SiCl₂CH₃ goes to a surface C atom and Cl to the other", "bonds_to_form": ["Si119–C1", "Cl124–C6"], "bonds_to_break": ["Si119–Cl124"]}, "outcome": "One saddle was found on the path.", "values": [{"quantity": "barrier", "definition": "The energy of the saddle less that of the path's start.", "eV": {"r²SCAN+rVV10": 1.1, "HSE06-D3(BJ)": 1.02, "rev-vdW-DF2": 0.75, "RPBE": 1.31}, "agreement": "The slab's 3 methods with dispersion span 0.35 eV, or 32% of r²SCAN+rVV10's value.", "zero_point_term_to_add_eV": {"r²SCAN+rVV10": -0.01}}, {"quantity": "saddle's energy from the gas", "definition": "The energy of the saddle less that of the reactants apart. It's negative where the saddle lies below the gas's level.", "eV": {"r²SCAN+rVV10": 0.67, "HSE06-D3(BJ)": 0.41, "rev-vdW-DF2": 0.32, "RPBE": 1.49}, "agreement": "The slab's 3 methods with dispersion agree on the sign, and span 0.35 eV, or 52% of r²SCAN+rVV10's value. RPBE, without dispersion, has the same sign as r²SCAN+rVV10.", "zero_point_term_to_add_eV": {"r²SCAN+rVV10": 0.0}}, {"quantity": "reverse barrier", "definition": "The energy of the saddle less that of the path's end.", "eV": {"r²SCAN+rVV10": 3.04, "HSE06-D3(BJ)": 3.33, "rev-vdW-DF2": 2.93, "RPBE": 2.56}, "agreement": "The slab's 3 methods with dispersion span 0.40 eV, or 13% of r²SCAN+rVV10's value.", "zero_point_term_to_add_eV": {"r²SCAN+rVV10": -0.06}}, {"quantity": "largest rise", "definition": "Each method's own largest rise from one state to a later one, between the reactants and the products, among the states that it calculated. In r²SCAN+rVV10 it's from the path's start to the saddle.", "eV": {"r²SCAN+rVV10": 1.1, "HSE06-D3(BJ)": 1.02, "rev-vdW-DF2": 0.75, "RPBE": 1.49}, "agreement": "The slab's 3 methods with dispersion span 0.35 eV, or 32% of r²SCAN+rVV10's value.", "zero_point_term_to_add_eV": {"r²SCAN+rVV10": -0.01}}, {"quantity": "adsorption energy", "definition": "The energy of the path's start less that of the reactants apart. It's negative where the gas binds, before it reacts. Only places near the reacting sites were searched.", "eV": {"r²SCAN+rVV10": -0.43, "HSE06-D3(BJ)": -0.61, "rev-vdW-DF2": -0.43, "RPBE": 0.18}, "agreement": "The slab's 3 methods with dispersion agree on the sign, and span 0.18 eV, or 42% of r²SCAN+rVV10's value. RPBE, without dispersion, has the opposite sign to r²SCAN+rVV10.", "zero_point_term_to_add_eV": {"r²SCAN+rVV10": 0.01}}, {"quantity": "reaction energy", "definition": "The energy of the path's end less that of the reactants apart. It's negative where the step releases energy. The product is the minimum in which this path ends, and may not be the lowest.", "eV": {"r²SCAN+rVV10": -2.37, "HSE06-D3(BJ)": -2.92, "rev-vdW-DF2": -2.6, "RPBE": -1.07}, "agreement": "The slab's 3 methods with dispersion agree on the sign, and span 0.55 eV, or 23% of r²SCAN+rVV10's value. RPBE, without dispersion, has the same sign as r²SCAN+rVV10.", "zero_point_term_to_add_eV": {"r²SCAN+rVV10": 0.06}}], "rate_constants": {"about": "log₁₀ of rates in s⁻¹ over one saddle at one site, by harmonic transition-state theory. Each takes its method's energies, and r²SCAN+rVV10's quantum vibrations of the atoms that the zero-point terms cover, with those under 50 cm⁻¹ raised to that. The spread is that of the methods with dispersion. It isn't the whole error, since tunnelling, other paths, anharmonic motion and the other atoms' entropy are left out. None is given where a barrier is too low for the theory, or from a molecule that the method binds by under 3kT. They haven't been checked against measurements, and aren't rates of growth or etching.", "tables": [{"of": "From the gas over the saddle. It's for a free site and an ideal gas at 1 Torr, and holds while adsorbed molecules mostly desorb again. None is given where they would mostly fill the site.", "rates": [{"celsius": 1100, "log10_per_second": {"r²SCAN+rVV10": -1.6, "HSE06-D3(BJ)": -0.6, "rev-vdW-DF2": -0.3, "RPBE": -4.6}, "spread_in_decades": 1.3}, {"celsius": 1350, "log10_per_second": {"r²SCAN+rVV10": -1.0, "HSE06-D3(BJ)": -0.2, "rev-vdW-DF2": 0.0, "RPBE": -3.6}, "spread_in_decades": 1.0}, {"celsius": 1600, "log10_per_second": {"r²SCAN+rVV10": -0.6, "HSE06-D3(BJ)": 0.1, "rev-vdW-DF2": 0.3, "RPBE": -2.8}, "spread_in_decades": 0.9}]}, {"of": "From the path's start over the saddle. The molecule can desorb instead, so this doesn't rank gases by how readily they react.", "rates": [{"celsius": 1100, "log10_per_second": {"r²SCAN+rVV10": 7.8, "HSE06-D3(BJ)": 8.1, "rev-vdW-DF2": 9.1, "RPBE": null}, "spread_in_decades": 1.3}, {"celsius": 1350, "log10_per_second": {"r²SCAN+rVV10": 8.5, "HSE06-D3(BJ)": 8.7, "rev-vdW-DF2": 9.5, "RPBE": null}, "spread_in_decades": 1.0}, {"celsius": 1600, "log10_per_second": {"r²SCAN+rVV10": null, "HSE06-D3(BJ)": 9.1, "rev-vdW-DF2": null, "RPBE": null}}]}, {"of": "Backwards from the path's end over the saddle.", "rates": [{"celsius": 1100, "log10_per_second": {"r²SCAN+rVV10": 3.1, "HSE06-D3(BJ)": 2.0, "rev-vdW-DF2": 3.5, "RPBE": 4.9}, "spread_in_decades": 1.5}, {"celsius": 1350, "log10_per_second": {"r²SCAN+rVV10": 4.8, "HSE06-D3(BJ)": 3.9, "rev-vdW-DF2": 5.2, "RPBE": 6.3}, "spread_in_decades": 1.3}, {"celsius": 1600, "log10_per_second": {"r²SCAN+rVV10": 6.1, "HSE06-D3(BJ)": 5.3, "rev-vdW-DF2": 6.4, "RPBE": 7.4}, "spread_in_decades": 1.1}]}]}, "states": {"about": "All of these are r²SCAN+rVV10's, unless a key names another method. An atom's number is its place in the cell, and a bonded neighbour is any atom within about 1.3 times the sum of the covalent radii, which at a saddle can be a mere contact. Energies count from the surface before the step, with any arriving gas far away. An imaginary wavenumber is from DFT's curvature along a direction that the optimiser's model gave, so its size is a lower limit. Stiff vibrations are the harmonic ones above 1300 cm⁻¹, of the atoms around the reacting bonds alone. Atoms' moments are Hirshfeld's. A slab's gap and edges are those of the whole thin slab at its k-points, surface states and underside included, so they aren't the material's own. Those points omit Γ, so they can overstate even the slab's gap, and serve only to compare states. Where a molecule has no bound empty level, its LUMO is a state of its box. The dipole is the whole cell's, and is positive where its positive end is on top.", "in_order": [{"state": "the surface before the step", "is": "a minimum", "bonded_neighbours_Å": {"C1": "Si16 1.84, Si23 1.84, Si13 1.84", "C6": "Si16 1.84, Si20 1.84, Si17 1.84"}, "bader_charges_e": {"C1": -2.32, "C6": -2.32}, "moments_muB": {"cell": 2.0, "C1": 0.59, "C6": 0.59, "Si16": 0.11}, "gap_eV": {"r²SCAN+rVV10": 1.25, "HSE06-D3(BJ)": 1.88}, "band_edges_from_the_vacuum_eV": {"r²SCAN+rVV10": {"highest_filled": -4.38, "lowest_empty": -3.13}, "HSE06-D3(BJ)": {"highest_filled": -4.73, "lowest_empty": -2.85}}, "dipole_e_Å": 1.0}, {"state": "the arriving gas", "is": "a molecule of SiCH₃Cl₃", "lengths_Å": {"Si119–Cl124": 2.04}, "stiff_vibrations_per_cm": [1442, 1444, 3042, 3129, 3130], "bonded_neighbours_Å": {"Si119": "C120 1.84, Cl124 2.04, Cl126 2.04, Cl125 2.04", "Cl124": "Si119 2.04"}, "bader_charges_e": {"Si119": 2.99, "Cl124": -0.78}, "homo_lumo_gap_eV": {"r²SCAN+rVV10": 7.47, "HSE06-D3(BJ)": 8.01}}, {"state": "the path's start", "is": "a minimum", "energy_eV": -0.43, "lengths_Å": {"Si119–C1": 4.28, "Cl124–C6": 3.38, "Si119–Cl124": 2.04}, "stiff_vibrations_per_cm": [1436, 1440, 2997, 3089, 3120], "bonded_neighbours_Å": {"C1": "Si16 1.84, Si23 1.84, Si13 1.84", "C6": "Si16 1.84, Si20 1.84, Si17 1.84", "Si119": "C120 1.83, Cl126 2.04, Cl124 2.04, Cl125 2.05", "Cl124": "Si119 2.04"}, "bader_charges_e": {"C1": -2.32, "C6": -2.31, "Si119": 2.99, "Cl124": -0.78, "sum over the atoms from the gas": -0.02}, "moments_muB": {"cell": 2.0, "C6": 0.59, "C1": 0.57}, "gap_eV": {"r²SCAN+rVV10": 1.2, "HSE06-D3(BJ)": 1.84}, "dipole_e_Å": 0.83}, {"state": "the saddle", "is": "a saddle", "energy_eV": 0.67, "lengths_Å": {"Si119–C1": 3.35, "Cl124–C6": 2.17, "Si119–Cl124": 2.14}, "angles_deg": {"Cl124–Si119–C1": 78, "Si119–Cl124–C6": 125}, "imaginary_wavenumber_per_cm": 135, "stiff_vibrations_per_cm": [1422, 1451, 3028, 3110, 3177], "bonded_neighbours_Å": {"C1": "Si16 1.80, Si13 1.82, Si23 1.83", "C6": "Si17 1.89, Si16 1.89, Si20 1.89, Cl124 2.17", "Si119": "C120 1.83, Cl125 2.03, Cl126 2.07, Cl124 2.14", "Cl124": "Si119 2.14, C6 2.17"}, "bader_charges_e": {"C1": -2.77, "C6": -1.9, "Si119": 2.92, "Cl124": -0.6, "sum over the atoms from the gas": 0.13}, "gap_eV": {"r²SCAN+rVV10": 0.75, "HSE06-D3(BJ)": 1.37}, "dipole_e_Å": 0.97}, {"state": "the path's end", "is": "a minimum", "energy_eV": -2.37, "lengths_Å": {"Si119–C1": 1.89, "Cl124–C6": 1.83, "Si119–Cl124": 3.39}, "stiff_vibrations_per_cm": [1444, 1468, 3035, 3107, 3168], "bonded_neighbours_Å": {"C1": "Si119 1.89, Si16 1.92, Si13 1.93, Si23 1.93", "C6": "Cl124 1.83, Si20 1.89, Si17 1.89, Si16 1.89", "Si119": "C120 1.86, C1 1.89, Cl126 2.08, Cl125 2.11", "Cl124": "C6 1.83"}, "bader_charges_e": {"C1": -2.83, "C6": -1.93, "Si119": 2.89, "Cl124": -0.33, "sum over the atoms from the gas": 0.31}, "gap_eV": {"r²SCAN+rVV10": 3.19, "HSE06-D3(BJ)": 3.78}, "dipole_e_Å": 0.56}]}, "structures": {"about": "Positions in Å of the reacting groups and the atoms that hold them, with the vacuum along +z. The slab is periodic in its plane, so two bonded atoms may be printed a cell apart. The minima and saddles are r²SCAN+rVV10's.", "the path's start": "C1 3.55 -0.01 15.49; C6 3.55 3.08 15.48; Si13 1.76 0.00 15.05; Si16 4.45 1.54 15.06; Si17 1.76 3.07 15.05; Si20 4.45 4.63 15.05; Si23 4.45 -1.55 15.05; Si119 2.97 0.80 19.65; C120 4.28 -0.27 18.95; H121 4.23 -1.27 19.39; H122 4.14 -0.34 17.87; H123 5.27 0.15 19.16; Cl124 3.04 2.66 18.80; Cl125 1.12 0.01 19.29; Cl126 3.18 1.01 21.67", "the saddle": "C1 3.55 0.01 15.70; C6 3.55 3.05 15.45; Si13 1.83 0.00 15.09; Si16 4.44 1.43 15.06; Si17 1.72 3.07 15.01; Si20 4.47 4.65 15.04; Si23 4.41 -1.49 15.10; Si119 3.54 1.24 18.81; C120 5.06 0.22 18.78; H121 4.98 -0.48 19.62; H122 5.14 -0.31 17.84; H123 5.94 0.85 18.95; Cl124 3.50 3.01 17.62; Cl125 1.78 0.23 18.83; Cl126 3.56 2.23 20.63", "the path's end": "C1 3.56 -0.02 15.84; C6 3.54 3.10 15.61; Si13 1.78 0.00 15.11; Si16 4.45 1.52 15.11; Si17 1.75 3.08 15.02; Si20 4.45 4.64 15.02; Si23 4.44 -1.55 15.08; Si119 3.66 -0.09 17.73; C120 5.09 0.68 18.65; H121 4.86 0.52 19.71; H122 6.01 0.14 18.43; H123 5.23 1.74 18.48; Cl124 3.46 3.29 17.43; Cl125 3.85 -2.01 18.58; Cl126 1.90 0.48 18.68"}, "notes_on_the_results": {"doubts": ["The total spin changes between the path's start and the saddle. The crossing between the spin states wasn't calculated, and may lie higher or slow the step."]}, "run_times": ["relaxations with the learned potential PET-MAD and D3(BJ) (118 atoms): 44 s on 8 vCPUs (AMD EPYC).", "r²SCAN+rVV10 relaxation in our DFT code, with the learned potential PET-MAD choosing the steps, 8 runs (118 to 126 atoms): 51 to 404 s each on 16 vCPUs (AMD EPYC, Intel Xeon).", "r²SCAN+rVV10 single point in our DFT code, with a search for lower electronic states, 11 runs (118 to 126 atoms): 113 to 264 s each on 16 vCPUs (AMD EPYC, Intel Xeon, Intel Xeon 6975P-C).", "search for the step's paths with the learned potential PET-MAD and D3(BJ) (126 atoms): 689 s on 16 vCPUs (Intel Xeon).", "r²SCAN+rVV10 relaxation of a molecule in our DFT code, with the learned potential PET-MAD choosing the steps (8 atoms): 47 s on 8 vCPUs (Intel Xeon).", "r²SCAN+rVV10 single point of a molecule in our DFT code, with a search for lower electronic states (8 atoms): 38 s on 8 vCPUs (Intel Xeon).", "r²SCAN+rVV10 search for saddles and their ends in our DFT code, with the learned potential PET-MAD choosing the steps (126 atoms): 1,624 s on 16 vCPUs (AMD EPYC).", "rev-vdW-DF2 single point of a molecule in our DFT code, with a search for lower electronic states (8 atoms): 15 s on 8 vCPUs (AMD EPYC).", "RPBE single point of a molecule in our DFT code, with a search for lower electronic states (8 atoms): 8 s on 8 vCPUs (AMD EPYC).", "HSE06-D3(BJ) single point of a molecule in our DFT code, with a search for lower electronic states (8 atoms): 18 s on 8 vCPUs (AMD EPYC).", "rev-vdW-DF2 single point in our DFT code, with a search for lower electronic states (118 atoms): 95 s on 16 vCPUs (AMD EPYC).", "RPBE single point in our DFT code, with a search for lower electronic states (118 atoms): 70 s on 16 vCPUs (AMD EPYC).", "HSE06-D3(BJ) single point in our DFT code, with a search for lower electronic states (118 atoms): 18 s on one H100.", "rev-vdW-DF2 single points on 3 structures in our DFT code, with a search for lower electronic states (126 atoms): 610 s on 16 vCPUs (Intel Xeon).", "RPBE single points on 3 structures in our DFT code, with a search for lower electronic states (126 atoms): 695 s on 16 vCPUs (Intel Xeon).", "HSE06-D3(BJ) single points on 3 structures in our DFT code, with a search for lower electronic states (126 atoms): 61 s on one H100.", "r²SCAN+rVV10 force constants by finite differences in our DFT code, 4 runs (118 to 126 atoms): 555 to 1,626 s each on 16 vCPUs (AMD EPYC, Intel Xeon).", "r²SCAN+rVV10 force constants by finite differences in our DFT code (8 atoms): 116 s on 8 vCPUs (AMD EPYC)."]}